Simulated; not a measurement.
{"formula": "Ca2Bi2O2Se3", "space_group": "C2/m", "property": "relaxed structure and formation energy", "method": {"name": "r²SCAN", "program": "dft", "known_error": "On compounds other than oxides and halides in our tests, it missed measured formation enthalpies by 0.06 eV per atom and volumes by 1.6% on average. Its competing phases and elements may have used any of our builds. Put on one zero, their energies agreed within 0.13 meV per atom in nine of ten, but about one magnetic run in fifty ended in another state."}, "notes": ["A learned potential took the relaxation's first steps, and DFT finished it. No distortion of lower symmetry was looked for, except any that an order of spins or orbitals brings, so the crystal may be unstable against one.", "The values with spin–orbit coupling rest on a further run, with no atom moved. All the others leave it out. In our tests on four compounds of Pb, formation energies lay 0.12 eV per atom below measured enthalpies on average without the coupling, and 0.03 below with it.", "The hull is built from a list of measured and predicted phases of these elements, in the same method. Most of those were relaxed by a learned potential and then loosely by DFT, which in a few left the potential's cell as it was.", "Without spin–orbit coupling, which lowers free atoms of Tl, Pb, Bi and Po, the cohesive energy is too high.", "A label such as Se1 counts that element's sites, in the structure's order.", "The formation energy is relative to fcc Ca, rhombohedral Bi, O₂ molecules and trigonal Se.", "Our list of phases has no other structure of this formula, so none was compared.", "Without spin–orbit coupling, the gap in r²SCAN of a compound of Pb, Bi or Po can be far wider than the real one, as it is in PbTe and Bi₂Te₃.", "With spin–orbit coupling a gap in r²SCAN is usually too narrow, so it needn't be nearer the real one than the gap without."], "caution": "Some of these results are doubtful; see the notes after them.", "values": {"formation_energy_eV_per_atom": -1.653, "energy_above_hull_meV_per_atom": 17, "cohesive_energy_eV_per_atom": 4.1, "band_gap_eV": 1.06, "gap_is_direct": false, "least_direct_gap_eV": 1.41, "density_g_per_cm3": 6.13, "volume_Å3_per_atom": 23.07, "magnetic_order": "none", "formation_energy_with_spin_orbit_eV_per_atom": -1.582, "band_gap_with_spin_orbit_eV": 0.79, "least_direct_gap_with_spin_orbit_eV": 0.88, "dimensions_of_bonding": 3, "is_polar": false, "nearest_neighbours_Å": {"Bi–O": 2.11, "Ca–O": 2.32, "Bi–Se": 2.87}, "neighbours": {"Ca": "3 O (1 at 2.32 and 2 at 2.33 Å) and 5 Se (1 at 3.19, 2 at 3.42 and 2 at 3.43 Å) [CaO₃Se₅ square antiprism; 1 more Se at 4.09 Å]", "Bi": "1 O at 2.11 Å and 5 Se (2 at 2.87, 2 at 2.95 and 1 at 3.55 Å) [BiOSe₄ square pyramid]", "O": "1 Bi at 2.11 Å and 3 Ca (1 at 2.32 and 2 at 2.33 Å)", "Se1": "4 Bi at 2.95 Å and 2 Ca at 3.19 Å", "Se2": "3 Bi (2 at 2.87 and 1 at 3.55 Å, the nearest two 88° apart) and 4 Ca (2 at 3.42 and 2 at 3.43 Å)"}, "shortest_distances_of_other_pairs_Å": {"Ca–Ca": 3.56, "Ca–Bi": 3.6}, "lowest_mixture_of_other_formulas": [{"formula": "Bi2Se3", "space_group": "R-3m", "share_of_atoms": 0.556, "formation_energy_eV_per_atom": -0.431, "structure_is_from": "the Materials Project"}, {"formula": "CaO", "space_group": "Fm-3m", "share_of_atoms": 0.444, "formation_energy_eV_per_atom": -3.219, "structure_is_from": "the Materials Project"}], "energy_above_that_mixture_meV_per_atom": 17}, "structure": {"cell": {"a": 13.262, "b": 4.004, "c": 9.269, "beta": 122.46}, "sites": [["Ca", "4i", 0.1184, 0, 0.4036], ["Bi", "4i", 0.3062, 0, 0.8638], ["O", "4i", 0.3125, 0, 0.641], ["Se", "2a", 0, 0, 0], ["Se", "4i", 0.3776, 0, 0.2923]], "relaxed_in": "r²SCAN", "before_relaxation": {"source": "a calculated one, made by putting other elements into a structure from the Materials Project or the Crystallography Open Database and relaxing it with the learned potential PET-OMat", "space_group": "C2/m", "cell": {"a": 13.447, "b": 4.032, "c": 9.438, "beta": 123.57}, "sites": [["Ca", "4i", 0.1193, 0, 0.3979], ["Bi", "4i", 0.3063, 0, 0.8669], ["O", "4i", 0.3105, 0, 0.6413], ["Se", "2a", 0, 0, 0], ["Se", "4i", 0.3781, 0, 0.2869]]}}, "notes_on_the_results": {"notes": ["In a separate calculation of its elastic constants at 0 K, a strain lowered the structure's energy, so it came out mechanically unstable. These values are for it undistorted.", "Through its 3 O and 5 Se, Ca shares faces with 3 Ca and 1 Bi, edges with 4 Ca and 5 Bi, and corners with 1 Ca and 6 Bi. Through its 1 O and 5 Se, Bi shares a face with 1 Ca, edges with 5 Ca and 5 Bi, and corners with 6 Ca and 2 Bi (Bi–Se–Bi 180°).", "No moments survive from a start with parallel spins.", "The band gap is indirect, from the zone-boundary point k = (1, 0, 0) to a point near k = (1, 0.33, 0). The least direct gap lies at the zone-boundary point k = (1, 0, 0). Here k is in the reciprocal axes of the conventional cell."]}, "run_times": {"relaxation_and_ground_state": ["The learned potential PET-MAD, first guess at the structure, which DFT may not use (9 atoms): 14 s on 4 vCPUs (AMD EPYC).", "r²SCAN single point, 2 runs (9 atoms): 6 s (36 k-points) and 12 s (48 k-points, spin-polarised) on 4 vCPUs (AMD EPYC).", "r²SCAN relaxation, 2 runs (9 atoms): 10 s (200 k-points, 2 steps) and 16 s (108 k-points, 8 steps) on 16 vCPUs (AMD EPYC).", "r²SCAN single point with band energies, 2 runs (9 atoms, 48 k-points): 7 s (bands at 13 k-points) and 20 s (bands at 106 k-points) on 4 vCPUs (AMD EPYC).", "r²SCAN+SOC single point with band energies, 2 runs (9 atoms, 36 k-points): 9 s (bands at 11 k-points) and 11 s (with a search for the band edges over many further k-points) on 16 vCPUs (AMD EPYC).", "Together these used 16 vCPU-minutes."]}}